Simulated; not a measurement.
{"formula": "Ba2SmNbO6", "space_group": "Fm-3m", "property": "surface energy and band edges", "of": {"face": "(1 0 0)", "terminations": ["SmNbO4, with O at 1.99 Å beneath it as cut", "O, with 2 Ba at 0.15 Å beneath it as cut"]}, "method": {"name": "r²SCAN on a slab, with HSE06 for the band edges that are marked so", "program": "our DFT code", "known_error": "In our tests on ten faces, ionisation energies were on average 0.4 eV off in HSE06 and 0.8 in r²SCAN, and up to 1.1 and 1.7 too low (MgO), and seven faces' affinities 0.3 and 0.4 eV off on average, and up to 0.9 and 1.2; the surface energy is untested."}, "notes": ["The band edges are the crystal's own, and leave out the face's states in the gap, which either side may hold.", "The cut breaks 21.8 Ba–O (3.03 Å), 2.7 Nb–O (1.99 Å) and 2.7 Sm–O (2.29 Å) bonds per nm², for the two new faces together.", "The slab's two sides differ, so its energy and stress are their means, and any pair of numbers is in the order of the terminations.", "The band edges leave out the 4f levels of Sm, which may really lie in the gap and set the ionisation energy or the affinity.", "The slab is bare and stoichiometric. A learned potential (PET-OMat) chose its cut and starting positions, from which r²SCAN relaxed it, with its middle held. A reconstruction may have been missed.", "The remaining notes are on the crystal's structure and ground state.", "A real form can lie above another if it is made at high pressure or temperature. DFT can also misrank two forms, as r²SCAN puts rutile above anatase, and hcp Co above bcc.", "Sm is calculated as trivalent, with its 4f electrons held in the core, so their moment and levels are left out. Its PAW file is pslibrary's, regenerated with an added f projector that was set by agreement with VASP.", "Sm's empty 4f level may really lie below the conduction band, and narrow the gap.", "The gap in r²SCAN is usually too narrow, unless a real 4f level lies inside it."], "caution": "Some of these results are doubtful; see the notes after them.", "values": {"mean_surface_energy_J_per_m2": 1.01, "ionisation_energy_eV": [5.25, 4.46], "electron_affinity_eV": [1.74, 0.94], "ionisation_energy_hse06_eV": [5.86, 5.1], "electron_affinity_hse06_eV": [1.39, 0.63], "filled_surface_states_above_valence_top_eV": 0.57, "empty_surface_states_below_conduction_bottom_eV": 0.19, "mean_tensile_surface_stress_averaged_over_directions_N_per_m": 1.4, "outer_atoms_move_out_from_slab_middle_A": [{"Sm": 0.03, "Nb": -0.25, "O": -0.12}, {"O": -0.02}]}, "structure": {"cell": {"a": 8.566}, "sites": [["Ba", "8c", 0.25, 0.25, 0.25], ["Sm", "4a", 0, 0, 0], ["Nb", "4b", 0.5, 0.5, 0.5], ["O", "24e", 0.2673, 0, 0]], "relaxed_in": "r²SCAN", "starting_structure": "a calculated one from the Materials Project", "slab": {"atoms": 50, "thickness_A": 21.4, "surface_cell": {"a": 6.06, "b": 6.06, "gamma": 90.0}}}, "ground_state": {"method": "r²SCAN", "program": "our DFT code", "energy_above_hull_meV_per_atom": 9, "magnetic_order_without_4f_moments": "none"}, "notes_on_the_results": {"notes": ["Relaxed in a learned potential, the crystal itself gains a little by distorting, which may have lowered this surface energy by up to 0.06 J/m².", "The lowest of the face's empty states lies only 1.13 eV under the lower of the two vacuum levels. If it's on that side, it may reach well outside the face.", "The remaining notes are on the crystal's structure and ground state.", "The crystal lies 9 meV per atom above another structure of this formula, one built by analogy with a form of Ba₂NdNbO₆, in space group C2/m."]}, "run_times": {"this_property": ["The learned potential PET-OMat, first guess at the structure, which DFT may not use (10 atoms): 8 s on 4 vCPUs (AMD EPYC).", "The learned potential PET-OMat, screening and relaxations of candidate slabs, 3 runs (at most 128 atoms): from 69 s (1 face) to 4.1 min (7 faces) on 16 vCPUs, summing to 9.1 min.", "Our DFT code, r²SCAN single point, 7 runs (cell with vacuum): from 15 s (40 atoms, 12 k-points) to 65 s (100 atoms, 8 k-points) on 16 vCPUs (AMD EPYC), summing to 3.1 min.", "Our DFT code, r²SCAN single point, 6 runs: from 11 s (10 atoms, 96 k-points) to 36 s (40 atoms, 4 k-points, cell with vacuum) on 4 vCPUs (AMD EPYC), summing to 2.2 min.", "Our DFT code, r²SCAN relaxation in a fixed cell, 6 runs (cell with vacuum): from 15 s (30 atoms, 9 k-points, 5 steps) to 1.8 min (100 atoms, 6 k-points, 10 steps) on 16 vCPUs (AMD EPYC), summing to 3.9 min.", "Our DFT code, r²SCAN single point with band energies, 3 runs (cell with vacuum): from 26 s (50 atoms, 16 k-points, bands at 10 k-points) to 1.7 min (100 atoms, 8 k-points, bands at 14 k-points) on 16 vCPUs (AMD EPYC), summing to 3.1 min.", "Our DFT code, r²SCAN single point with band energies, 2 runs (10 atoms, bands at 1 k-point): 7 s (3×3×3 k-mesh) and 7 s (4×4×4 k-mesh) on 4 vCPUs (AMD EPYC).", "Our DFT code, HSE06 single point, 4 runs: from 11 s (10 atoms, 3×3×3 k-mesh) to 34 min (60 atoms, 4 k-points, cell with vacuum) on 16 vCPUs (AMD EPYC), summing to 50 min.", "Together these used 19 vCPU-hours.", "These runs were for 3 cuts of its faces together."]}}